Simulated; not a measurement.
{"material": "Al0.75Sc0.25N with La on 16.7% of the cation sites, as a (0001) film at +2% biaxial strain", "series": ["Wurtzites with 8 La on cation sites, in a cell of 48 formula units, as a film at +2% strain: the host changes", "Al0.75Sc0.25N with 8 X on cation sites, in a cell of 48 formula units, as a film at +2% strain: the element X changes", "Al0.75Sc0.25N with n La on cation sites, in a cell of 48 formula units, as a film at +2% strain: the number n changes", "Al0.75Sc0.25N with 8 La on cation sites, in a cell of 48 formula units, as a film: the strain changes"], "method": "Plane-wave PAW DFT in our DFT code, with static nuclei, in a neutral periodic cell of 48 formula units, Al28Sc12La8N48. Structures were searched with the learned potential PET-MAD, which also proposed the steps, and relaxed on r²SCAN+rVV10's forces at the k-point (¼, ¼, ¼). Values in r²SCAN, PBEsol and LDA are each relaxed again in that functional, on its own lattice, and HSE06's are single points on the r²SCAN+rVV10 structures. Energies, gaps and charges are taken on four k-points that include Γ, after a search for lower electronic states, which also tries spin in the main method, and in the others if the gap is narrow. A gap is between the last filled and the first empty level there, a defect's included. The smooth cutoff is centred at 570 eV, or 510 eV in HSE06. The film is a bulk cell with no surfaces, whose plane is held at this strain from the same composition's stress-free wurtzite phase (positive is tensile). Its height is free. The cations are in one fixed quasi-random arrangement. Coordinations are Hoppe's effective ones, with their weighted bond lengths. The dopants' and vacancies' sites aren't searched again in the reversed state, so it can differ in energy. Uniform reversal is a climbing elastic band on which the columns of atoms along c are held in step. The atoms are otherwise free. A barrier is its top over the starting state. That top wasn't tested for a second unstable direction, so a lower way may lie beside it. The polarisation is half the charge that a reversal moves along c, by Berry phases. Those phases, and the images' and the reversed state's energies, are at (¼, ¼, ¼). The steepest slope is the field along c at which the band's own path would run downhill throughout. Nothing is relaxed in a field, so it only estimates the intrinsic coercive field. Real films switch by nuclei and moving walls, at lower fields. The free path holds no atoms, and its barrier depends on the cell's size. It was searched with PET-MAD, on which its way between the saddles rests. The other methods have only the saddle that is highest in the main one.", "known_errors": ["The checks against measurements give mean differences, for r²SCAN+rVV10 unless another method is named. Our marks were set beforehand. A value's is in brackets, and changes between compositions or stresses have to be within 50% of their size, with 80% going the right way.", "The polarisation, against the remanent one of AlScN, AlBN, AlYN, AlGdN, GaScN and ZnMgO films: 7% off on 15 values (mark 10%); the changes are 37% off; 6 of 6 go the right way. This met our marks.", "The steepest slope of a uniform reversal's energy against its polarisation, in stress-free cells, against alloy films' coercive fields: 4.0 times as large on 9 values (mark 50%). This missed our marks. In clamped AlScN it's 6 times. Films switch by nuclei and moving walls.", "That slope's relative changes, against those of coercive fields: the changes are 39% off; 12 of 14 go the right way. This met our marks.", "Barriers have no measured values. Other dopants weren't checked, nor the effects of vacancies.", "VASP's r²SCAN+rVV10 differs by 1% on 6 barriers (of 228 meV per formula unit on average).", "In undoped crystals, on 24 barriers (of 409 meV per formula unit on average), the differences from the RPA are 3% for r²SCAN+rVV10, 4% for r²SCAN, 8% for PBEsol, 4% for LDA and 2% for HSE06.", "The free path is searched twice, the second time harder, and the lower sound one is kept. ", "Our DFT code warns that the Berry phases' mesh is coarse, but 2×2×4 k-points changed 7 polarisations by 0.2% at most.", "Another quasi-random arrangement of the dopants changed 12 uniform barriers by 4% on average, and 19 meV per formula unit at most."], "starting_state": {"r²SCAN+rVV10": {"a_A": 3.431, "c_A": 5.092, "c_over_a": 1.484, "mean_u": 0.4028, "least_and_most_buckling_of_a_column_A": [0.17, 0.69], "volume_per_cation_site_A3": 25.96, "by_element": {"Al": {"coordination": 3.9, "bond_A": 1.934, "bader_charge_e": 2.47}, "La": {"coordination": 4.1, "bond_A": 2.362, "bader_charge_e": 1.81}, "Sc": {"coordination": 4.0, "bond_A": 2.122, "bader_charge_e": 1.89}, "N": {"coordination": 3.4, "bond_A": 1.986, "bader_charge_e": -2.22}}, "mean_stress_in_the_plane_GPa": 4.2}, "gap_eV": {"r²SCAN+rVV10": 2.51, "HSE06": 3.28}}, "uniform_reversal": {"by the layered hexagonal structure": {"motion": "Each buckled layer flattens, and buckles the other way.", "barrier_meV_per_formula_unit": {"r²SCAN+rVV10": 221.7, "r²SCAN": 225.0, "PBEsol": 184.5, "LDA": 183.8, "HSE06": 221.1}, "polarisation_uC_per_cm2": {"r²SCAN+rVV10": 93.2, "r²SCAN": 93.5, "PBEsol": 90.6, "LDA": 91.4}, "steepest_slope_as_a_field_there_and_back_MV_per_cm": {"r²SCAN+rVV10": [21.0, 22.0], "r²SCAN": [21.4, 22.8], "PBEsol": [17.5, 18.6], "LDA": [18.4, 23.5]}, "reversed_state's_energy_meV_per_formula_unit": {"r²SCAN+rVV10": -4.9, "r²SCAN": -5.3, "PBEsol": -3.2, "LDA": -2.8}, "r²SCAN+rVV10": {"anions'_mean_travel_against_the_cations_A": 0.994, "effective_charge_of_an_anion_over_that_travel_e": -3.04, "images": {"charge_switched_uC_per_cm2": [0.0, 1.5, 8.0, 22.6, 47.0, 71.2, 94.9, 124.5, 148.9, 168.4, 179.2, 184.7, 186.4], "energy_meV_per_formula_unit": [0.0, 2.7, 17.5, 61.9, 140.8, 200.1, 221.1, 188.2, 119.2, 52.0, 14.7, -1.8, -4.9], "largest_force_left_eV_per_A": 0.07}}, "top": {"r²SCAN+rVV10": {"a_A": 3.431, "c_A": 4.787, "c_over_a": 1.395, "mean_u": 0.5018, "least_and_most_buckling_of_a_column_A": [-0.05, 0.08], "volume_per_cation_site_A3": 24.4, "by_element": {"Al": {"coordination": 3.6, "bond_A": 1.902, "bader_charge_e": 2.48}, "La": {"coordination": 4.2, "bond_A": 2.337, "bader_charge_e": 1.78}, "Sc": {"coordination": 4.2, "bond_A": 2.09, "bader_charge_e": 1.86}, "N": {"coordination": 3.2, "bond_A": 1.953, "bader_charge_e": -2.21}}, "mean_stress_in_the_plane_GPa": -8.9}, "gap_eV": {"r²SCAN+rVV10": 1.63, "HSE06": 2.24}}}}, "lowest_free_path_found": {"search": "PET-MAD relaxed 10 paths, towards 1 reversed state. The one that was kept, by its r²SCAN+rVV10 top, began as the route by the layered hexagonal structure, taken by single columns. It has 18 high summits in PET-MAD, of which r²SCAN+rVV10 refined 1.", "barrier_meV_per_formula_unit": {"r²SCAN+rVV10": 20.8, "r²SCAN": 17.7, "PBEsol": 23.0, "LDA": 23.5, "HSE06": 17.5}, "PET-MAD": {"deepest_well_on_the_way_under_both_polar_states_meV_per_formula_unit": 13}, "r²SCAN+rVV10": {"barrier_eV_per_cell": 1.0, "barrier_over_the_lowest_uniform_one": 0.09, "columns_at_the_top": {"under a fifth of the way": 5, "on their way": 1, "over four fifths of the way": 18}}, "top": {"r²SCAN+rVV10": {"a_A": 3.431, "c_A": 5.147, "c_over_a": 1.5, "mean_u": 0.5493, "least_and_most_buckling_of_a_column_A": [-0.74, 0.71], "volume_per_cation_site_A3": 26.23, "by_element": {"Al": {"coordination": 3.9, "bond_A": 1.923, "bader_charge_e": 2.48}, "La": {"coordination": 4.1, "bond_A": 2.389, "bader_charge_e": 1.84}, "Sc": {"coordination": 4.1, "bond_A": 2.133, "bader_charge_e": 1.89}, "N": {"coordination": 3.3, "bond_A": 1.978, "bader_charge_e": -2.22}}, "mean_stress_in_the_plane_GPa": 3.9}, "gap_eV": {"r²SCAN+rVV10": 2.52, "HSE06": 3.29}}}, "changes": {"from": "Al0.75Sc0.25N with La on 16.7% of the cation sites, as a (0001) film at 0% biaxial strain", "the barrier to uniform reversal by the layered hexagonal structure, in meV per formula unit": {"r²SCAN+rVV10": -85.4, "r²SCAN": -82.0, "PBEsol": -85.5, "LDA": -90.3, "HSE06": -85.6, "methods_agree_on_the_sign": "yes"}, "the barrier on the lowest free path found, in meV per formula unit": {"r²SCAN+rVV10": -6.5, "r²SCAN": -5.5, "PBEsol": -7.3, "LDA": -8.0, "HSE06": -5.2, "methods_agree_on_the_sign": "yes"}, "the polarisation that reverses by the layered hexagonal structure, in μC/cm²": {"r²SCAN+rVV10": -10.9, "r²SCAN": -10.5, "PBEsol": -11.8, "LDA": -12.3, "methods_agree_on_the_sign": "yes"}}, "r²SCAN+rVV10_structure_at_the_top_by_the_layered_hexagonal_structure": {"cell_A": [[10.293, 0.0, 0.0], [0.0, 11.885, 0.0], [0.0, 0.0, 9.575]], "fractional_positions": {"Al": "0.9970 0.0006 0.0028; 0.1604 0.2471 0.9881; 0.0019 0.1556 0.2153; 0.1886 0.4112 0.2118; 0.9961 0.9940 0.4507; 0.9947 0.1423 0.7369; 0.0202 0.4966 0.0025; 0.1631 0.9267 0.2160; 0.0249 0.5048 0.4537; 0.1550 0.7614 0.4800; 0.9966 0.6797 0.7435; 0.1552 0.9229 0.7377; 0.3377 0.1677 0.2111; 0.5068 0.4040 0.2363; 0.5113 0.2464 0.4660; 0.3458 0.5048 0.9977; 0.4831 0.7581 0.9990; 0.4926 0.9277 0.2044; 0.4740 0.7519 0.4463; 0.4893 0.9261 0.7529; 0.8528 0.2397 0.0091; 0.6663 0.1697 0.1953; 0.8385 0.2450 0.4350; 0.6747 0.1586 0.7609; 0.8193 0.7576 0.9691; 0.8213 0.9259 0.2026; 0.6637 0.4857 0.4498; 0.8402 0.9226 0.7589", "La": "0.1641 0.2443 0.4718; 0.1988 0.4238 0.7368; 0.9778 0.6806 0.2290; 0.6672 0.0170 0.4832; 0.8726 0.3903 0.7129; 0.6884 0.4959 0.9641; 0.8115 0.7422 0.5001; 0.6315 0.6660 0.7230", "Sc": "0.1528 0.7546 0.9715; 0.3183 0.0031 0.9820; 0.4987 0.2535 0.9788; 0.3317 0.9899 0.4734; 0.3327 0.1616 0.7381; 0.5161 0.4011 0.6917; 0.3168 0.6738 0.2195; 0.3550 0.5162 0.4501; 0.3163 0.6828 0.7220; 0.6646 0.9988 0.9806; 0.8561 0.4070 0.2287; 0.6383 0.6698 0.2218", "N": "0.9934 0.9941 0.2177; 0.1737 0.2460 0.2121; 0.9755 0.1471 0.4479; 0.1820 0.4368 0.4612; 0.9980 0.9926 0.7381; 0.1415 0.2284 0.7457; 0.0067 0.1579 0.0088; 0.1854 0.4173 0.9967; 0.0337 0.4909 0.2157; 0.1645 0.7743 0.2134; 0.0164 0.6601 0.4941; 0.1497 0.9171 0.4667; 0.0268 0.5299 0.7435; 0.1435 0.7696 0.7432; 0.9744 0.6594 0.9790; 0.1493 0.9247 0.9891; 0.3278 0.0085 0.2207; 0.5001 0.2446 0.2078; 0.3682 0.1592 0.4789; 0.5071 0.3999 0.4565; 0.3223 0.9915 0.7348; 0.5176 0.2305 0.7379; 0.3211 0.1745 0.9728; 0.4908 0.4199 0.9753; 0.3513 0.4915 0.2256; 0.4772 0.7715 0.2111; 0.3122 0.6885 0.4656; 0.4923 0.8994 0.4719; 0.3897 0.5267 0.7233; 0.4674 0.7786 0.7379; 0.3302 0.6633 0.9839; 0.4888 0.9158 0.9878; 0.6585 0.0094 0.2120; 0.8370 0.2327 0.2171; 0.6758 0.2060 0.4674; 0.8713 0.4089 0.4485; 0.6622 0.9948 0.7534; 0.8376 0.2028 0.7307; 0.6855 0.1759 0.9890; 0.8823 0.3934 0.9893; 0.6705 0.4820 0.2379; 0.7871 0.7765 0.2176; 0.6024 0.6411 0.4444; 0.8516 0.9162 0.4770; 0.6825 0.4812 0.6760; 0.8414 0.7657 0.7584; 0.6491 0.6911 0.9846; 0.8419 0.9180 0.9876"}}, "run_times": ["one route's r²SCAN+rVV10 relaxations and elastic bands in our DFT code, with starts and steps from PET-MAD (96 atoms): 2,175 s on 8 vCPUs (Intel Xeon).", "a search for paths with PET-MAD, and its r²SCAN+rVV10 saddles in our DFT code, 2 runs (96 atoms): 2,358 to 4,089 s each on 16 vCPUs (AMD EPYC).", "r²SCAN+rVV10 single points in our DFT code, with a search for lower electronic states and Bader charges (96 atoms): 1,039 s on 8 vCPUs (Intel Xeon).", "the phases, bands and saddle relaxed again in r²SCAN, in our DFT code, with steps from PET-MAD (96 atoms): 1,832 s on 8 vCPUs (Intel Xeon).", "r²SCAN single points in our DFT code, with a search for lower electronic states (96 atoms): 721 s on 8 vCPUs (Intel Xeon).", "the phases, bands and saddle relaxed again in PBEsol, in our DFT code, with steps from PET-MAD (96 atoms): 1,150 s on 8 vCPUs (Intel Xeon).", "PBEsol single points in our DFT code, with a search for lower electronic states (96 atoms): 102 s on 8 vCPUs (Intel Xeon).", "the phases, bands and saddle relaxed again in LDA, in our DFT code, with steps from PET-MAD (96 atoms): 1,159 s on 8 vCPUs (Intel Xeon).", "LDA single points in our DFT code, with a search for lower electronic states (96 atoms): 56 s on 8 vCPUs (AMD EPYC).", "HSE06 single points in our DFT code, with a search for lower electronic states (96 atoms): 603 s on 16 vCPUs (AMD EPYC).", "r²SCAN+rVV10 single points in our DFT code, with a search for lower electronic states and Berry phases (96 atoms): 1,002 s on 8 vCPUs (Intel Xeon).", "r²SCAN single points in our DFT code, with a search for lower electronic states and Berry phases (96 atoms): 1,311 s on 8 vCPUs (Intel Xeon).", "PBEsol single points in our DFT code, with a search for lower electronic states and Berry phases (96 atoms): 184 s on 8 vCPUs (Intel Xeon).", "LDA single points in our DFT code, with a search for lower electronic states and Berry phases (96 atoms): 175 s on 8 vCPUs (Intel Xeon)."]}